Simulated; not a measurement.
{"formula": "La2Pt3Al4Sn", "space_group": "P-4m2", "property": "orbital make-up of the electronic states", "method": {"name": "r²SCAN, with Löwdin's projections of the states", "program": "our DFT code", "known_error": "In our tests on 61 crystals, our DFT code and VASP agreed within 0.05 eV on a centre and 1 point on a share nine times in ten, but another choice of orbitals often changes a share by 10 to 60% of itself, and typically moves a centre by 0.1 eV, or by 0.3 for an early metal's d and 0.7 for a metal's p."}, "notes": ["Our DFT code projects the states on free atoms' orbitals, made orthogonal by Löwdin's method, and our own script averages over energy, so counts and shares are approximate.", "A shell's centre is the mean energy of the middle 80% of its filled states, over all its element's atoms, and its marks are the means around their 10% and 90% points. Its count includes its share of the bonds, so a formally empty shell has one too.", "Energies are from the Fermi level, and states are counted down to −12 eV, or −17 for La 5d, Al 3p, Sn 5s and Sn 5p. A shell may have gaps between its marks, so its centre is a mean and needn't be a level. Weight in a distant band can pull a mark far out, and the centre too.", "Densities of states are of both spins, and are converged to about 5%, except beside narrow peaks and in dips. Those at the Fermi level are averaged over about 0.1 eV, so beside a steep edge they take in its tail.", "The rest of the states lies in shells that aren't named, such as most elements' outer s, or in no orbital, as between the atoms. Most metals' empty p shells aren't projected on, so their neighbours' counts and shares take in part of that weight.", "The d shell of La is wide enough to take in part of the neighbours' states, so its weight in the filled states and at the Fermi level can be too high.", "The f shell of La is empty in the free atom, so its count is mixed in from other states, and its weight in the filled states and at the Fermi level depends much on the projection.", "These states are calculated without spin–orbit coupling, which would split Pt 5d and Sn 5p."], "values": {"filled_shells": {"La 5d": {"electrons_per_atom": 2.2, "centre_eV": -2.37, "lower_mark_eV": -6.3, "upper_mark_eV": -0.2}, "La 4f": {"electrons_per_atom": 0.2, "centre_eV": -1.91, "lower_mark_eV": -4.7, "upper_mark_eV": -0.2}, "Pt 5d": {"electrons_per_atom": 9.0, "centre_eV": -3.6, "lower_mark_eV": -4.9, "upper_mark_eV": -2.1}, "Al 3p": {"electrons_per_atom": 2.1, "centre_eV": -3.13, "lower_mark_eV": -7.2, "upper_mark_eV": -0.3}, "Sn 5s": {"electrons_per_atom": 1.2, "centre_eV": -8.16, "lower_mark_eV": -10.0, "upper_mark_eV": -2.7}, "Sn 5p": {"electrons_per_atom": 2.7, "centre_eV": -3.68, "lower_mark_eV": -6.8, "upper_mark_eV": -1.0}}, "states_at_the_fermi_level_per_eV_per_atom": 0.57, "mean_states_per_eV_per_atom_in_ranges_from_the_fermi_level": {"−1.5 to 0 eV": 0.53, "−0.3 to 0 eV": 0.68, "0 to 0.3 eV": 0.47, "0 to 1.5 eV": 0.36}, "shares_at_the_fermi_level_percent": {"Al 3p": 34, "La 5d": 34, "Pt 5d": 13, "Sn 5p": 4, "La 4f": 3, "Sn 5s": 1, "the rest": 12}, "states_at_the_fermi_level_per_eV_per_atom_of_its_element": {"La 5d": 0.96, "La 4f": 0.087, "Pt 5d": 0.24, "Al 3p": 0.48, "Sn 5s": 0.039, "Sn 5p": 0.23}}, "structure": {"cell": {"a": 4.377, "c": 10.642}, "sites": [["La", "2g", 0, 0.5, 0.2572], ["Pt", "1a", 0, 0, 0], ["Pt", "2g", 0, 0.5, 0.6228], ["Al", "1c", 0.5, 0.5, 0.5], ["Al", "1d", 0, 0, 0.5], ["Al", "2g", 0, 0.5, 0.8531], ["Sn", "1b", 0.5, 0.5, 0]], "relaxed_in": "r²SCAN", "starting_structure": "a calculated one from the Alexandria database"}, "ground_state": {"method": "r²SCAN", "program": "our DFT code", "energy_above_hull_meV_per_atom": 71, "magnetic_order": "none"}, "notes_on_the_results": {"notes": ["Within 1.5 eV of the Fermi level the density of states, per eV and atom and averaged over about 0.1 eV, is highest (0.71) at −0.30 eV. Within 1.5 eV of the Fermi level it is lowest (0.28) at the upper end of that range."]}, "run_times": {"this_property": ["Our DFT code, r²SCAN single point with density of states (10 atoms, 256 k-points, 1,575-point k-mesh for the density of states): 26 s on 16 vCPUs (AMD EPYC)."]}}